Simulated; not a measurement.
{"material": "amorphous W₇₆P₂₄", "nominal_atomic_percent": {"P": 24.0, "W": 76.0}, "how_its_cells_were_made": "The learned potential PET-MAD-S 1.6 cooled 6 melts of about 100 atoms (starting temperature 2900 to 3300 K) at 32 to 37 K/ps, with its pressure corrected to DFT's, to 45% of their starting temperature, and then to 300 K in a few ps. VASP, in r²SCAN at one k-point, without spin, then relaxed each glass's atoms and volume at 0 K. So fast a quench leaves more disorder than a real glass has, and the composition may really crystallise or unmix.", "cell": "Number 5 of 6. One cell's values scatter about the glass's.", "atoms_in_the_cell": {"P": 24, "W": 76}, "structure": {"method": "A learned potential's quench, relaxed in r²SCAN by VASP.", "cubic_cell_side_angstrom": 11.534, "positions_angstrom": {"P": [[3.48, 8.82, 5.45], [9.81, 5.52, 8.04], [0.56, 1.15, 3.73], [4.45, 3.58, 0.67], [9.31, 10.25, 2.61], [6.52, 10.88, 8.84], [9.04, 2.65, 10.58], [1.93, 9.53, 0.86], [1.31, 3.84, 8.7], [10.66, 3.41, 1.58], [0.67, 9.64, 6.78], [2.68, 5.13, 5.33], [6.47, 0.7, 4.02], [2.72, 1.56, 6.85], [8.78, 4.71, 4.49], [10.45, 7.42, 0.8], [11.21, 2.87, 6.37], [10.56, 8.03, 3.97], [8.87, 2.03, 4.0], [7.06, 7.02, 9.69], [8.17, 7.63, 6.58], [11.26, 0.69, 8.53], [8.87, 9.78, 10.84], [7.87, 1.31, 1.06]], "W": [[6.38, 9.42, 11.09], [2.34, 11.12, 5.24], [1.24, 0.2, 1.59], [3.25, 6.89, 6.97], [1.48, 3.13, 2.11], [6.73, 3.2, 4.48], [10.21, 6.33, 5.62], [1.74, 2.73, 5.06], [3.71, 3.87, 3.45], [6.86, 10.77, 2.17], [8.3, 8.98, 8.58], [7.19, 6.39, 3.62], [6.17, 3.29, 7.22], [3.93, 10.73, 9.99], [5.43, 5.78, 8.16], [9.87, 0.46, 10.55], [8.32, 3.61, 2.28], [2.33, 8.84, 8.81], [4.49, 1.85, 5.28], [9.82, 6.14, 2.71], [2.79, 9.59, 3.14], [5.69, 4.98, 2.2], [5.18, 10.16, 4.27], [8.3, 8.48, 1.31], [5.26, 8.4, 8.76], [8.79, 11.32, 4.77], [5.05, 5.04, 5.4], [6.61, 0.75, 6.46], [4.41, 10.74, 1.32], [0.87, 7.84, 2.32], [4.98, 3.44, 9.72], [4.43, 10.35, 7.11], [7.74, 4.68, 9.26], [3.76, 8.38, 11.34], [10.88, 9.68, 9.13], [7.52, 6.1, 0.61], [1.24, 7.91, 5.22], [0.09, 7.41, 7.95], [8.86, 2.32, 6.36], [9.98, 9.21, 6.14], [1.87, 11.23, 7.99], [2.28, 1.84, 9.38], [10.44, 3.12, 8.7], [7.02, 9.77, 6.43], [11.49, 10.28, 3.8], [8.98, 11.5, 7.69], [2.83, 6.44, 9.64], [10.1, 0.96, 2.09], [7.88, 8.8, 4.05], [1.11, 5.5, 3.58], [10.79, 3.56, 4.01], [9.68, 4.7, 11.4], [5.17, 5.91, 10.95], [0.73, 5.13, 6.69], [3.33, 1.47, 0.22], [5.76, 7.56, 5.78], [3.17, 5.76, 1.41], [0.16, 5.48, 9.81], [6.89, 3.43, 0.01], [6.06, 0.64, 11.06], [5.51, 7.99, 1.97], [3.43, 3.87, 7.43], [7.69, 5.32, 6.47], [1.17, 11.16, 10.62], [9.43, 7.13, 10.18], [5.59, 1.98, 2.12], [0.59, 5.4, 0.86], [2.5, 4.1, 10.89], [4.65, 1.19, 8.39], [3.79, 6.99, 3.74], [0.28, 2.25, 11.3], [11.26, 0.39, 5.97], [7.48, 1.8, 9.0], [0.84, 7.93, 10.84], [10.87, 9.88, 0.8], [3.16, 1.04, 3.11]]}}, "density": {"method": "The volume that VASP's r²SCAN gave after the learned potential's quench.", "known_error": "Against 31 measured amorphous metals it was 3% high on average, and its root-mean-square error in a change was 9%.", "g_per_cm3": 15.9}, "resistivity": {"method": "Calculated by the Kubo–Greenwood formula, in r²SCAN without spin, by our plane-wave PAW DFT code, at 500 eV on a shifted 3×3×3 mesh. The formula's delta function is broadened to a half-width of 0.1 eV at 1/e of its height. The conductivity is averaged over the axes. The structure is VASP's relaxed one, with no thermal motion, so the temperature enters only by the Fermi function. Spin–orbit coupling, localisation beyond the cell, and a real sample's impurities, voids and surfaces are left out.", "known_error": "It narrowly missed our bar on 93 measured amorphous metals with under 40% of Mn, Fe and Co. It was about 10% low on average, and the root-mean-square error of the logarithm was 26% (32% among films), against 53% for one constant. By a split made afterwards, the 71 that are based on transition metals give 21% against 28%, with 83% of clearly different pairs in the right order, where our bar is 85%. All ten that measure over 300 µΩ cm came out at 0.4 to 0.7 of that. Only one of the 93 held nitrogen, and none was a boride or phosphide of an early transition metal.", "cautions": ["Some of these results are doubtful; see the notes after them."], "at_300_k_microohm_cm": 179.0, "at_other_broadenings_microohm_cm": {"0.05 eV": 193.0, "0.2 eV": 163.0, "0.4 eV": 154.0}, "notes_on_the_results": {"cautions": ["In this cell, the program found no broadening at which the conductivity is level at 300 K.", "Among the checked alloys that were calculated at 100 to 200 µΩ cm, one constant did as well as this method (22%), so a small difference from another such alloy may not be real."]}}, "density_of_states": {"method": "Our sums over the same levels, in r²SCAN without spin, by our plane-wave PAW DFT code, each broadened by exp(−x²/s²) with s = 0.15 eV, and counting both spins.", "known_error": "It wasn't checked against measurements. A measured Sommerfeld coefficient is larger than the bare one, by the electrons' coupling to vibrations and spins.", "at_the_fermi_level_per_ev_and_atom": 0.53}, "run_times": ["r²SCAN ground state and Kubo–Greenwood sums in our DFT code (100 atoms): 191 s on 16 vCPUs (AMD EPYC)."]}